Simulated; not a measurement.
{"formula": "LaMg3Bi3", "space_group": "R-3", "property": "point defect", "of": {"defect": "La on Mg's site"}, "method": {"name": "r²SCAN+rVV10 supercell at one k-point, searched from several starting structures in PBEsol, corrected for its size, and set against HSE06's band edges", "program": "VASP 6.6.1, with our DFT code for the band edges and the permittivity, and pydefect 0.10.1 for the correction"}, "notes": ["Charges from +1 to −1 were calculated, in a supercell of 56 atoms whose images lie 12.2 Å apart. There, at one mean-value k-point, away from Γ, VASP relaxed ten defect structures with PBEsol, and then, with r²SCAN+rVV10, the best at each charge that the defect held. A relaxation stops, often at its first step in the second functional, once it is predicted to gain under 4 meV more in the first or 8 meV in the second, and that gain is counted. One that runs out of steps may have up to 50 meV left. The size correction (after Kumagai and Oba) uses a static permittivity of 18 to 24 by axis.", "Where La has a partly filled d or f shell, its levels are less sure, since r²SCAN misplaces such a shell. Much of the conduction-band bottom lies on La, whose 4f levels r²SCAN+rVV10 misplaces, so the defect's levels are less sure than usual.", "Only the nearest neighbours are listed, so longer bonds may be left out.", "The remaining notes are on the crystal's structure and ground state.", "Without spin–orbit coupling, the gap in r²SCAN+rVV10 of a compound of Pb, Bi or Po can be far wider than the real one, as it is in PbTe and Bi₂Te₃.", "With spin–orbit coupling a gap in r²SCAN+rVV10 is usually too narrow, so it needn't be nearer the real one than the gap without."], "values": {"host_band_gap_eV": 1.04, "stable_charges": [1, 0], "transition_levels": [{"charges": "+1/0", "above_valence_band_eV": 0.7, "below_conduction_band_eV": 0.34}], "formation_energy_with_fermi_level_at_valence_band_top_eV": {"+1": 1.32, "0": 2.02, "-1": 3.18}, "formation_energy_with_fermi_level_in_mid_gap_eV": 1.84, "growth_for_these_energies": {"favours_the_defect": "most", "chemical_potentials_from_elements_at_0_K_eV": {"La": -1.8, "Mg": 0.0}, "in_equilibrium_with": ["elemental Mg", "solid LaBi from the Materials Project"]}, "opposite_growth": {"chemical_potentials_from_elements_at_0_K_eV": {"La": -2.68, "Mg": -0.52}, "in_equilibrium_with": ["elemental Bi", "solid Mg₃Bi₂ from the Materials Project"], "adds_to_formation_energy_eV": 0.36}, "unpaired_electrons": {"+1": 0, "0": 1}, "capture_of_a_carrier": {"charge_before": 0, "captures": "hole", "zero_phonon_line_eV": 0.7, "relaxation_energy_eV": 0.15, "mean_phonon_energy_meV": 15, "huang_rhys_factor": 10.1, "classical_barrier_to_nonradiative_capture_eV": 0.51, "emission_peak_if_radiative_eV": 0.55, "emission_width_at_300_K_eV": 0.21}}, "structure": {"cell": {"a": 8.25, "c": 22.95}, "sites": [["La", "6c", 0, 0, 0.1663], ["Mg", "18f", 0.0022, 0.3343, 0.6235], ["Bi", "18f", 0.0014, 0.3319, 0.42]], "relaxed_in": "r²SCAN+rVV10", "starting_structure": "a guess, made by putting other elements into another crystal's structure, and relaxing or resizing it with learned potentials"}, "ground_state": {"method": "r²SCAN+rVV10", "program": "our DFT code", "energy_above_hull_meV_per_atom": 0, "magnetic_order": "none"}, "notes_on_the_results": {"notes": ["Aligned by the mean electrostatic potential, HSE06's valence-band top lies 0.05 eV below r²SCAN+rVV10's, and its conduction-band bottom 0.05 eV above r²SCAN+rVV10's, whose gap is 0.95 eV with the supercell's settings. These values leave out spin–orbit coupling, which narrows the ground state's gap by 0.48 eV. Unless it is said below, a deep level stays put while those edges move, so its depth changes by that edge's shift.", "No negative state was found to be stable in the gap (though the crossing (0/−1) lies only 0.11 eV inside the conduction band).", "At a charge of +1, it has 4 Bi at 3.08 to 3.23 Å and 3 Mg at 3.56 to 3.74 Å, where Mg had 4 Bi at 2.91 to 2.98 Å and 3 Mg at 3.38 to 3.41 Å, and lies 0.4 Å off the site. At a charge of 0, with one unpaired electron and 68% of the atoms' spin on two La, it has 4 Bi at 3.09 to 3.26 Å and 3 Mg at 3.60 to 3.72 Å, where Mg had 4 Bi at 2.91 to 2.98 Å and 3 Mg at 3.38 to 3.41 Å, and lies 0.4 Å off the site.", "At a charge of 0 the defect can capture a hole from the valence-band top, which frees 0.70 eV. The atoms then move, by 3.4 amu^½ Å in mass-weighted distance, and give 0.15 eV to phonons, so the emission peaks at 0.55 eV. Of that relaxation, 0.04 eV is the correction for the cell's size, mostly for the ions' polarisation beyond it. The motion and its forces are only those within the cell. By the forces that set off that motion, the phonons' mean energy is 15 meV, and so the Huang–Rhys factor is 10. That makes the band 0.11 eV wide at half its height in the cold, and 0.21 eV at 300 K. The two states' parabolas cross 0.51 eV up, which is the classical barrier to capture without light. Any error in HSE06's gap passes into these energies. Stiff modes rule the phonons' mean energy, so the Huang–Rhys factor is a lower bound. In our tests in GaN, this method's emission peaks were 0.15 to 0.9 eV too low."], "on_the_method": {"known_error": "This sort of defect wasn't checked systematically, but donors' levels deeper than 0.1 eV were 0.4 eV from measured ones on average, and anion vacancies' 0.6 eV; formation energies were 0.5 eV off for Schottky and Frenkel pairs, nearly all in halides, and a like calculation of neutral oxygen vacancies was 0.8 eV off."}}, "run_times": {"this_property": ["Our DFT code, r²SCAN single point, 2 runs (14 atoms): 7 s (25 k-points) and 18 s (98 k-points) on 4 vCPUs (AMD EPYC).", "Our DFT code, r²SCAN single point with band energies, 2 runs (14 atoms, 25 k-points): 8 s (bands at 32 k-points) and 15 s (bands at 44 k-points) on 16 vCPUs (AMD EPYC).", "Our DFT code, r²SCAN single point with band energies (14 atoms, 25 k-points, bands at 15 k-points): 11 s on 4 vCPUs (AMD EPYC).", "Our DFT code, HSE06 single point with band energies (14 atoms, 50 k-points, bands at 1 k-point): 2.5 min on 16 vCPUs (AMD EPYC).", "Our DFT code, r²SCAN single point with band energies (14 atoms, 50 k-points, bands at 4 k-points): 26 s on 4 vCPUs (Intel Xeon).", "Our DFT code, r²SCAN DFPT Γ-point phonons, permittivity and Born charges with their ground state (14 atoms, 4×4×4 k-mesh, 6×6×6 k-mesh for the density and further k-points of its own for the field's response): 3.4 min on 16 vCPUs (AMD EPYC).", "pydefect, finite-size charge corrections, 17 runs: 2 to 3 s each on 4 vCPUs (Intel Xeon), summing to 39 s.", "Its runs, timed or not, include those on the perfect crystal, and any on an element, but not those behind its hull of competing phases."]}}